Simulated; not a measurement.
{"formula": "HfTiN2", "space_group": "P4/mmm", "property": "Bader charges", "method": {"name": "r²SCAN, with Bader's analysis of the density", "program": "our DFT code", "known_error": "In our tests on over 100 crystals, our DFT code's and VASP's mean charges of an element differed by 0.01 e in the median, and by about 0.3 e at most, in perchlorates, where our DFT code's match a calculation with all the electrons."}, "notes": ["A Bader charge is not an oxidation state: in a salt it's usually smaller, and in an alloy it also counts how the atoms share the space.", "Our own script averages the atoms' charges, and gives any maximum of the density on a bond between two like atoms of a non-metal or metalloid to those atoms.", "Electrons between the atoms, as in an electride, count as an atom's unless the density has a maximum there.", "The values leave out spin–orbit coupling."], "structure": {"cell": {"a": 3.116, "c": 4.395}, "sites": [["Hf", "1a", 0, 0, 0], ["Ti", "1d", 0.5, 0.5, 0.5], ["N", "1b", 0, 0, 0.5], ["N", "1c", 0.5, 0.5, 0]], "relaxed_in": "r²SCAN", "starting_structure": "an ordered model of a disordered alloy, made by putting other elements into a structure from the Materials Project or the Crystallography Open Database and relaxing it with the learned potential PET-OMat"}, "values": {"mean_charges_e": {"Hf": 2.14, "Ti": 1.74, "N": -1.94}, "mean_basin_volumes_Å3": {"Hf": 10.4, "Ti": 8.5, "N": 11.9}}, "ground_state": {"method": "r²SCAN", "program": "our DFT code", "energy_above_hull_meV_per_atom": 46, "magnetic_order": "none"}, "notes_on_the_results": {"notes": ["The remaining notes are on the crystal's structure and ground state.", "Another structure of this formula, one from Alexandria in space group I4_1/amd, lies 6 meV per atom below the crystal."]}, "run_times": {"this_property": ["Our DFT code, r²SCAN single point with Bader charges (4 atoms, 5,324 k-points): 16 s on 4 vCPUs (AMD EPYC)."]}}